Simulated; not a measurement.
{"formula": "Na4Ga3Si3O12Br", "space_group": "P-43n", "property": "band gap under pressure", "method": {"name": "r²SCAN, from cells of slightly less and more volume with the shape and atoms relaxed, at 0 K", "program": "dft", "known_error": "In our tests of r²SCAN on nine mostly stiff crystals without moments, the gap's dE/d ln V was on average 1.0 eV from the measured one and its dE/dP 7 meV per GPa, though a soft crystal's error per GPa can be many times that."}, "notes": ["The remaining notes are on the crystal's structure and ground state.", "The gap in r²SCAN is typically 20 to 30% too narrow, by our tests."], "values": {"gap_slope_with_pressure_meV_per_GPa": 70.1, "gap_slope_with_log_volume_eV": -4.25, "least_direct_gap_slope_with_log_volume_eV": -4.25, "hydrostatic_bulk_modulus_GPa": 60.6}, "structure": {"cell": {"a": 9.001}, "sites": [["Na", "8e", 0.181, 0.181, 0.181], ["Ga", "6c", 0.25, 0.5, 0], ["Si", "6d", 0.25, 0, 0.5], ["O", "24i", 0.0696, 0.365, 0.6518], ["Br", "2a", 0, 0, 0]], "relaxed_in": "r²SCAN", "starting_structure": "a calculated one from the Materials Project"}, "ground_state": {"method": "r²SCAN", "program": "dft", "energy_above_hull_meV_per_atom": 0, "band_gap_eV": 4.81, "magnetic_order": "none"}, "notes_on_the_results": {"notes": ["With 2% less and more volume (steps of 0.02 in ln V), and the shape and atoms relaxed, the pressure changes by +1.27 and −1.16 GPa, which is a bulk modulus of 60.6 GPa.", "The r²SCAN gap changes by +83 meV when squeezed and by −87 meV when stretched, so dE/d ln V is −4.25 eV and dE/dP is 70.1 meV per GPa.", "The gap stays direct, so the least direct gap has nearly the same slope."]}, "run_times": {"this_property": ["r²SCAN relaxation in a fixed cell, 3 runs (46 atoms, 54 k-points): from 17 s (1 step) to 45 s (5 steps) on 16 vCPUs (AMD EPYC), summing to 1.8 min.", "r²SCAN single point with band energies, 3 runs (46 atoms, 3×3×3 k-mesh, bands at 6 k-points): 10 to 13 s each on 16 vCPUs (AMD EPYC), summing to 35 s.", "Together these used 38 vCPU-minutes."]}}